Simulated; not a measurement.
{"formula": "Cu3Ge", "space_group": "Pmmn", "property": "barrier to an atom's migration", "of": {"atom": "Cu", "mechanism": "vacancy", "path": "the easiest"}, "method": {"name": "r²SCAN in a supercell, on paths from nudged elastic bands in the learned potential PET-MAD", "program": "The DFT code, with UPET 0.3.1 and ASE 3.30 for the paths", "known_error": "For vacancies in eight pure metals in our tests, plain r²SCAN missed measured barriers by 0.12 eV on average."}, "notes": ["The barrier is the least energy, above the lowest form of one isolated vacancy, at which the hops that were found join into an endless path. The energy to make the vacancy, its binding to other defects, and zero-point motion are left out.", "The supercell has 64 atoms and repeats every 9.9 Å, with the crystal's lattice held. The vacancy is neutral, since the crystal is a metal.", "The potential's own values, the neighbours at the saddle and the size corrections come from structures that the learned potential PET-MAD relaxed and DFT didn't. The potential was trained on r²SCAN.", "Each energy has its own size correction, for the strain between the defect and its periodic copies, which the potential finds in a cell of 256 atoms.", "The limiting hop is that of DFT's path, and needn't be the one that sets the potential's own barrier.", "An element's sites are numbered in the order in which the structure lists them.", "Fixed settings of the search for hops, unless a run says otherwise: BFGS relaxes the defect's forms to 0.015 eV/Å or for 150 steps, whichever comes first. A band starts with 5 to 9 images between its ends, and has springs of 1 eV/Å² and the improved tangent. FIRE moves it to 0.3 eV/Å or for 25 steps, and then, with its top image climbing and looser limits for the others, to 0.04 eV/Å or for 80 steps. A band that passes a resting place is split there. A top image that hasn't settled is then moved on its own, by BFGS. A hop is given up if its ends relax to other places, if over 0.12 eV/Å is left on its top image, or if an atom jumps over 2.2 Å between images. In a larger cell BFGS relaxes each form and saddle to 0.01 eV/Å or for 110 steps, with a saddle kept from moving along its band. Any band still running 120 minutes into the search is stopped, and so is any relaxation at 180 minutes.", "Fixed settings of DFT's correction of a hop: it takes up to 10 quasi-Newton steps, which start from the potential's force constants and move no atom over 0.2 Å. They end once the next is predicted to change the energy by under 0.02 eV, or 0.06 after the last that is allowed, and that change is added. A saddle whose first forces reach 0.15 eV/Å (rms) is also tested by a step off it, if any step is left."], "caution": "Some of these results are doubtful; see the notes after them.", "structure": {"origin_choice": 2, "cell": {"a": 4.173, "b": 5.237, "c": 4.527}, "sites": [["Cu", "2a", 0.25, 0.25, 0.1648], ["Cu", "4e", 0.25, 0.0014, 0.6638], ["Ge", "2b", 0.25, 0.75, 0.1755]], "relaxed_in": "r²SCAN", "starting_structure": "a calculated one from the Materials Project"}, "values": {"barrier_eV": 0.49, "path_crosses_the_crystal": "in the ab plane", "hops_calculated_in_DFT": [{"between": "Cu2 and Cu2", "length_Å": 2.6, "direction": "along b", "saddle_above_the_lowest_form_eV": 0.4}, {"between": "Cu1 and Cu2", "length_Å": 2.61, "direction": "along ⟨012⟩", "saddle_above_the_lowest_form_eV": 0.48}, {"between": "Cu2 and Cu2", "length_Å": 2.56, "saddle_above_the_lowest_form_eV": 0.49}, {"between": "Cu1 and Cu2", "length_Å": 2.59, "saddle_above_the_lowest_form_eV": 0.51}, {"between": "Cu2 and Cu2", "length_Å": 2.63, "direction": "along b", "saddle_above_the_lowest_form_eV": 0.53}, {"between": "Cu1 and Cu2", "length_Å": 2.62, "direction": "along ⟨012⟩", "saddle_above_the_lowest_form_eV": 0.54}], "energy_above_the_lowest_form_eV": {"Cu1": 0.0, "Cu2": 0.03}, "neighbours_of_the_moving_atom": {"at_the_limiting_saddle": "2 Ge at 2.34 Å and 4 Cu at 2.41 to 2.79 Å", "nearest_other_atom_there": "Cu at 2.83 Å", "nearest_Ge_there_had_they_not_moved": "2.23 Å", "nearest_Ge_when_it_is_on_its_lattice_site": "4 at 2.56 to 2.66 Å"}, "size_correction_in_the_barrier_eV": 0.01, "by_the_learned_potential_alone": {"barrier_eV": 0.53, "energies_along_the_limiting_hop_without_size_correction_eV": [0.07, 0.22, 0.44, 0.54, 0.44, 0.22, 0.07], "limiting_hop_bows_by_Å": 0.0}}, "ground_state": {"method": "r²SCAN", "program": "dft", "energy_above_hull_meV_per_atom": 15, "magnetic_order": "none"}, "notes_on_the_results": {"notes": ["As the potential relaxes it, without DFT, the vacancy is lowest at Cu1. It is 0.08 eV higher at Cu2.", "For the lowest vacancy, the limiting saddle, the other form and the other saddles, DFT's energy is that of a structure which the potential relaxed and DFT didn't, since DFT's forces on it were already small. Only hops between Cu's own sites were tried, though in an alloy a path through another element's may be lower.", "On the potential's vacancy and saddle, r²SCAN found forces of 0.03 eV/Å (rms), so small that the energy to be gained by relaxing was only estimated.", "Joining hops into one network in all three directions takes 0.54 eV, by a calculation that rests partly on structures which only the potential relaxed.", "In the supercell the potential has 0.53 eV for the saddle that limits its own easiest path, and on the same structures, with no atom moved, a second potential, PET-OMat, has 0.50 eV.", "The search follows a limited number of forms and hops, and can miss a lower path. Of 9 candidate hops, 6 were followed to a saddle."]}, "run_times": {"this_property": ["The learned potential PET-MAD, relaxations and nudged elastic bands for a vacancy's hops (63 atoms, at least 6 paths, minima and saddles relaxed again with 255 atoms): 2.4 min on 16 vCPUs (AMD EPYC).", "The learned potential PET-MAD, finite-difference Hessian to precondition DFT's steps, 8 runs (63 atoms): 40 to 59 s each on 4 vCPUs, summing to 6.4 min.", "r²SCAN single point, 8 runs (63 atoms, 72 k-points): 73 s to 2.6 min each on 16 vCPUs, summing to 15 min.", "Together these used 5.1 vCPU-hours."]}}